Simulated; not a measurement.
{"formula": "Ca5LaZn6", "space_group": "Cmmm", "property": "optical response and colour of a metal", "method": {"name": "r²SCAN", "program": "dft", "known_error": "In our tests on 21 metals, its reflectance near 633 nm missed the measured one by 4 percentage points in the median, but by 19 to 28 in copper, TiN and AuAl₂, and in an earlier test by 38 in VN."}, "notes": ["The spectrum is that of independent particles, without local fields or spin–orbit coupling. The free electrons' damping isn't calculated, but taken as 0.1 eV. The transitions between bands are smeared by 0.1 eV, and their lifetimes, which would smooth peaks and dips, are left out.", "A reflectance is a flat surface's at normal incidence, and the colour is that of its mirror reflection in daylight. They and ε are means over polarisations. The film is free-standing and has that mean ε, and the sunlight is AM1.5G. The sphere is far smaller than the wavelength, and a value for a range is a mean over photon energy. The dip is the lowest clear local minimum from 390 to 750 nm, and its place is only rough.", "r²SCAN misplaces the f levels of La, so the transitions from or to them are unreliable.", "The lowest plasmon is taken as the first energy at which ε₁ rises through zero with an ε₂ under 2, or under 5 if that zero is sharp. The strongest peak of energy loss can lie far higher. Over 8 eV ε₁ often grazes zero, so the plasmon can be many eV wide, and another zero could have counted. Its energy hasn't been tested against measurement."], "values": {"unscreened_plasma_energy_of_free_electrons_eV": 3.88, "least_unscreened_plasma_energy_over_polarisations_eV": 3.77, "polarisation_of_plasmon_and_onset": "none, as they are those of the mean ε", "lowest_plasmon_eV": 11.55, "interband_onset_eV": null, "reflectance_percent": {"450 nm": 55, "550 nm": 62, "633 nm": 59, "650 nm": 58}, "permittivity_at_633_nm": {"ε1": -6.2, "ε2": 13}, "dip_in_reflectance": {"wavelength_nm": 690, "reflectance_percent": 57}, "interband_ε2": {"0.5 eV": 101, "0.75 eV": 41, "1 eV": 21, "1.25 eV": 13, "1.5 eV": 10, "2 eV": 13, "3 eV": 5.9, "5 eV": 3.9}, "plasmonic_quality_−ε1/ε2_at_633_nm": 0.46, "colour_CIELAB": {"L*": 82, "a*": -4, "b*": 5, "C*": 6}, "sunlight_absorbed_by_an_opaque_piece_percent": 33, "daylight_through_a_10_nm_film_percent": 35, "width_of_hyperbolic_range_eV": 0.0, "absorption_of_a_small_sphere_in_water_um2_per_um3": {"400 to 700 nm": 31, "700 to 1350 nm": 7.0}, "mean_interband_ε2_from_800_to_2500_nm": 30}, "structure": {"cell": {"a": 5.199, "b": 15.562, "c": 7.351}, "sites": [["Ca", "2a", 0, 0, 0], ["Ca", "4i", 0, 0.3349, 0], ["Ca", "4j", 0, 0.3309, 0.5], ["La", "2d", 0, 0, 0.5], ["Zn", "4l", 0, 0.5, 0.2559], ["Zn", "8n", 0, 0.1676, 0.2495]], "relaxed_in": "r²SCAN", "starting_structure": "a calculated one from the Alexandria database"}, "ground_state": {"method": "r²SCAN", "program": "dft", "energy_above_hull_meV_per_atom": 20, "magnetic_order": "none"}, "notes_on_the_results": {"notes": ["The free electrons' plasma energy is 3.88 eV (3.8 along a, 3.9 along b and 4.0 along c). With the transitions between bands, the lowest plasmon lies at 11.55 eV, where the mean ε₁ rises through zero and ε₂, with the free electrons' part, is 0.26.", "Up to 8 eV, the mean ε₂ of the transitions between bands has a local peak of 13 at 1.9 eV. It is already over 1 at 0.3 eV, the lowest energy that is looked at, so no onset is given. A clear window, in which it stays under 1 just above the plasmon, is looked for only where the plasmon lies under 5 eV.", "At 633 nm, depending on the polarisation, it reflects 55% along a, 62% along b and 58% along c, a contrast of 7 points.", "The absorption of a small sphere of it in water has no strong, clear peak between 0.5 and 5 eV, but rises to 125 μm² per μm³ by 5 eV. The sphere's plasmon needs ε₁ near −3.5 and a small ε₂."]}, "run_times": {"this_property": ["r²SCAN single point with independent-particle optics (12 atoms, 192 k-points, 96-point k-mesh for the optics, 188 bands, k·p interpolation between the k-points): 84 s on 4 vCPUs (AMD EPYC)."]}}